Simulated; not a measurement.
{"material": "amorphous SiO₂/largely crystalline HfO₂ with an oxide layer of 50% Hg and 50% Sc", "family": "dipole layers between amorphous silica and largely crystalline hafnia", "design": {"dopant": "Sc", "codopant": "Hg", "share": 50}, "added_cations_1e14_per_cm2": {"Hg": 3.63, "Sc": 3.63}, "method": "Learned potentials made this structure. NEP89 quenched the two films, and PET-MAD relaxed them, and then, with every mass set to 25 u, melted the middle of the stack at 5000 K, held it at 3200 K for 4.5 ps, cooled it to 1400 K in 9 ps and then to 100 K, and relaxed it. r²SCAN at 500 eV (PAW, Γ point, dipole correction) then relaxed it for up to 12 steps, towards 0.12 eV/Å. Atoms tagged 0 stayed where the potentials put them, and those tagged 2 moved as one body. The undoped stacks' and crystalline oxides' values were calculated beforehand in the DFT code, with the same PAW files. A threshold shift is the vacuum step of a blank, which is the same stack with a layer of HfO₂, less this stack's.", "check_against_measurements": "This method missed its check: for six elements, differences between mean shifts were 0.32 V off, where 0.25 was allowed and predicting no change gives 0.44. That supports a large change's direction, and not its size. The other quantities are unchecked. No measured shift was compared for Hg. Measured with Sc alone, in other stacks: −0.05 V for a whole film of its oxide, with fixed charge taken out (Adachi et al., ECS Transactions 11(4), 157, 2007).", "limits": "There is no silicon channel, gate metal or fixed charge, and the layer was put at the interface by hand. The potentials have no explicit long-range electrostatics. PET-MAD's energies favour large dipoles more than r²SCAN's do, so it probably exaggerates differences between layers. The slab's free faces can set its gap. The melt's height is fixed by an assumed volume for each oxide, which the added thickness mostly repeats.", "note": "This is one small glass. Its step scatters from glass to glass by 0.6 to 1.2 V, depending on the layer, so only the mean of many is a prediction. A state's shares are as the DFT code divides it among the atoms, and another division would give other shares.", "zero_of_the_shifts": "The blank only adds HfO₂ to HfO₂, which should shift nothing, yet its vacuum step lies 0.26 ± 0.05 V from that of the stack with no layer, for an unknown cause. So the zero of these shifts is unsure by about that much, and those from the blank were mostly more negative than the measured ones.", "r2SCAN": {"vacuum_step_hafnia_less_silica_eV": 0.035, "slab_gap_eV": 1.555, "highest_filled_state_shares": {"Si": 0.0, "O": 0.95, "Hf": 0.04, "Sc": 0.0, "Hg": 0.0}, "lowest_empty_state_shares": {"Si": 0.0, "O": 0.47, "Hf": 0.02, "Sc": 0.02, "Hg": 0.48}, "threshold_shift_V": -2.437, "largest_force_left_eV_per_angstrom": 2.409, "dopants": {"Hg": {"effective_coordination_number": 2.01, "oxygen_bond_angstrom": 2.035, "share_of_its_oxygens_on_Si": 0.33, "share_of_its_oxygens_on_Hf": 0.67}, "Sc": {"effective_coordination_number": 4.9, "oxygen_bond_angstrom": 2.073, "share_of_its_oxygens_on_Si": 0.35, "share_of_its_oxygens_on_Hf": 0.76}}, "Si_O_Si_bridges": 42, "oxygens_on_one_Si": 11, "O_O_bonds": 0}, "structure_from_the_learned_potentials": {"cell_angstrom": [10.5, 10.5, 29.0], "elements": "Si O O O O O Si Si Si O O Si O O O O Si O Si O O Si Si O O O Si O O Si O O Si Si O Si O Si O O Si Si Si O O O O O Si O O O O O O O O O Si O O O Si O Si O Si O O O Si O Hf Hf Hf O O O O O O O O O O O O Hf Hf Hf O O Hf Hf Hf O Hf Hf O Hf Hf O O O O O Hf O O O Hf Hf O Hf O O O Hf O Hf O O O O O O O O Hf O O O O O O Hf Hf Hf O Hf O O O O O O O O O O Sc O Hg O Sc Sc Hg Hg Hg Sc O O", "tags": "111000101110100101011000000101000111100011001001010100101011011010010101222211222112211111121122212121211122111121112212211112222212212122211122111111111111111111", "positions_angstrom": [[9.893, 5.32, 11.27], [9.049, 5.434, 9.919], [5.722, 1.05, 10.548], [1.648, 9.165, 5.734], [3.771, 7.743, 5.356], [7.476, 1.032, 5.997], [4.725, 4.616, 12.392], [8.667, 5.42, 8.41], [7.861, 7.017, 15.573], [1.238, 0.88, 12.777], [8.828, 5.947, 12.31], [5.131, 8.196, 6.143], [0.267, 7.115, 13.873], [7.151, 5.95, 8.29], [3.136, 3.356, 7.3], [0.992, 9.336, 14.724], [9.757, 3.975, 6.388], [9.099, 1.408, 12.198], [4.71, 3.02, 7.272], [7.522, 2.864, 10.445], [2.076, 4.442, 9.411], [0.182, 9.459, 6.35], [2.316, 7.725, 6.052], [6.136, 0.165, 8.019], [9.752, 8.157, 6.013], [8.655, 4.036, 7.576], [6.038, 0.501, 6.46], [4.368, 3.995, 13.817], [9.465, 2.635, 5.583], [2.369, 5.638, 10.524], [4.958, 1.707, 6.334], [1.26, 6.576, 5.633], [10.224, 6.617, 6.198], [5.913, 2.662, 10.242], [5.09, 3.423, 11.348], [8.572, 2.861, 11.75], [9.948, 3.699, 11.47], [5.891, 5.716, 7.302], [1.317, 1.88, 8.601], [0.708, 3.971, 7.105], [5.275, 10.333, 9.396], [7.557, 5.26, 13.068], [0.189, 0.71, 8.76], [9.818, 6.382, 7.769], [2.049, 8.684, 12.51], [0.458, 9.828, 7.926], [9.933, 0.17, 5.634], [5.662, 9.297, 10.648], [9.016, 1.282, 6.351], [3.374, 5.242, 11.718], [6.062, 6.858, 6.127], [0.074, 0.388, 10.324], [9.345, 1.273, 7.971], [4.539, 5.926, 8.193], [3.131, 7.021, 9.946], [2.402, 7.455, 7.663], [9.998, 9.438, 12.468], [9.585, 5.311, 5.46], [10.42, 0.45, 11.983], [7.622, 5.732, 14.575], [4.741, 8.423, 7.714], [6.837, 10.492, 12.974], [0.614, 8.549, 13.291], [5.104, 2.772, 8.816], [5.633, 10.385, 11.987], [5.697, 9.625, 5.637], [1.774, 3.389, 8.17], [0.879, 5.96, 11.13], [5.662, 4.224, 6.702], [7.774, 3.627, 12.941], [3.788, 7.325, 8.47], [3.684, 10.354, 9.197], [4.355, 4.562, 23.204], [7.855, 9.815, 23.222], [6.105, 1.898, 22.107], [7.855, 0.783, 21.83], [2.606, 9.992, 19.622], [6.004, 7.406, 20.03], [6.107, 8.521, 23.591], [4.356, 3.31, 21.619], [7.859, 8.564, 21.637], [9.703, 7.415, 20.031], [9.27, 0.794, 15.922], [6.103, 5.71, 23.637], [6.102, 0.464, 23.643], [6.199, 0.065, 16.106], [6.096, 2.122, 19.956], [2.715, 10.398, 14.222], [4.283, 8.807, 19.509], [6.157, 6.223, 18.346], [7.861, 7.461, 18.32], [4.355, 0.782, 21.822], [9.549, 6.143, 18.397], [0.863, 3.559, 19.45], [4.354, 9.817, 23.219], [0.855, 0.784, 21.823], [0.855, 4.564, 23.209], [7.811, 3.524, 19.457], [4.357, 8.562, 21.636], [6.134, 0.851, 18.115], [7.854, 4.562, 23.208], [4.311, 10.068, 17.797], [2.605, 0.467, 23.64], [9.659, 9.97, 19.755], [6.05, 9.944, 19.648], [2.593, 7.439, 19.948], [2.607, 7.152, 22.116], [9.602, 3.27, 23.582], [9.593, 2.125, 19.894], [0.863, 2.234, 17.919], [4.342, 3.47, 19.44], [0.879, 8.869, 19.481], [9.608, 8.523, 23.593], [7.88, 8.927, 19.585], [2.669, 4.648, 19.574], [4.396, 2.13, 17.926], [7.856, 6.038, 21.824], [9.604, 1.901, 22.111], [4.4, 7.505, 17.95], [9.606, 7.154, 22.117], [2.607, 5.711, 23.637], [0.819, 10.217, 17.858], [9.564, 4.634, 19.806], [0.787, 7.545, 17.946], [2.606, 2.139, 19.897], [2.606, 3.271, 23.575], [0.85, 3.31, 21.625], [9.606, 0.466, 23.644], [2.605, 1.9, 22.106], [7.854, 3.311, 21.622], [7.777, 2.192, 17.952], [9.605, 5.711, 23.637], [0.857, 6.035, 21.823], [7.921, 10.195, 18.006], [0.855, 8.561, 21.635], [9.59, 0.88, 18.152], [0.855, 9.817, 23.218], [6.106, 7.153, 22.116], [6.104, 3.269, 23.576], [2.566, 0.904, 17.988], [6.027, 4.659, 19.713], [7.828, 4.996, 17.985], [4.356, 6.036, 21.818], [2.605, 8.523, 23.589], [4.186, 0.13, 12.614], [6.065, 5.572, 12.439], [4.478, 4.922, 17.699], [7.979, 8.472, 14.903], [2.599, 0.967, 15.861], [3.816, 8.962, 14.943], [0.683, 7.579, 15.842], [0.742, 5.003, 17.983], [2.681, 9.597, 10.826], [6.387, 7.019, 16.332], [2.518, 6.166, 18.194], [7.735, 10.395, 14.878], [1.242, 4.518, 15.362], [4.488, 4.536, 15.731], [0.116, 2.237, 15.253], [5.083, 8.807, 16.322], [9.315, 6.692, 16.298], [2.201, 6.279, 16.047]]}, "structure_after_r2SCAN": {"cell_angstrom": [10.5, 10.5, 29.0], "elements": "Si O O O O O Si Si Si O O Si O O O O Si O Si O O Si Si O O O Si O O Si O O Si Si O Si O Si O O Si Si Si O O O O O Si O O O O O O O O O Si O O O Si O Si O Si O O O Si O Hf Hf Hf O O O O O O O O O O O O Hf Hf Hf O O Hf Hf Hf O Hf Hf O Hf Hf O O O O O Hf O O O Hf Hf O Hf O O O Hf O Hf O O O O O O O O Hf O O O O O O Hf Hf Hf O Hf O O O O O O O O O O Sc O Hg O Sc Sc Hg Hg Hg Sc O O", "tags": "111000101110100101011000000101000111100011001001010100101011011010010101222211222112211111121122212121211122111121112212211112222212212122211122111111111111111111", "positions_angstrom": [[9.843, 5.3, 11.281], [9.06, 5.353, 9.9], [5.672, 0.989, 10.5], [1.648, 9.165, 5.734], [3.771, 7.743, 5.356], [7.476, 1.032, 5.997], [4.658, 4.569, 12.32], [8.667, 5.42, 8.41], [7.553, 7.01, 15.46], [1.078, 0.859, 12.683], [8.694, 5.93, 12.232], [5.131, 8.196, 6.143], [0.103, 7.033, 13.628], [7.151, 5.95, 8.29], [3.136, 3.356, 7.3], [0.847, 9.193, 14.628], [9.757, 3.975, 6.388], [8.948, 1.394, 12.166], [4.71, 3.02, 7.272], [7.467, 2.852, 10.421], [2.035, 4.444, 9.399], [0.182, 9.459, 6.35], [2.316, 7.725, 6.052], [6.136, 0.165, 8.019], [9.752, 8.157, 6.013], [8.655, 4.036, 7.576], [6.038, 0.501, 6.46], [4.399, 4.017, 13.784], [9.465, 2.635, 5.583], [2.311, 5.634, 10.509], [4.958, 1.707, 6.334], [1.26, 6.576, 5.633], [10.224, 6.617, 6.198], [5.863, 2.612, 10.241], [5.014, 3.321, 11.348], [8.484, 2.872, 11.746], [9.89, 3.686, 11.539], [5.891, 5.716, 7.302], [1.317, 1.88, 8.601], [0.708, 3.971, 7.105], [5.212, 10.297, 9.321], [7.398, 5.254, 12.936], [0.189, 0.71, 8.76], [9.818, 6.382, 7.769], [1.79, 8.77, 12.308], [0.458, 9.828, 7.926], [9.933, 0.17, 5.634], [5.555, 9.228, 10.547], [9.016, 1.282, 6.351], [3.299, 5.184, 11.684], [6.062, 6.858, 6.127], [-0.028, 0.346, 10.291], [9.345, 1.273, 7.971], [4.539, 5.926, 8.193], [3.101, 7.008, 9.938], [2.402, 7.455, 7.663], [9.762, 9.458, 12.443], [9.585, 5.311, 5.46], [10.245, 0.43, 11.922], [7.329, 5.77, 14.423], [4.741, 8.423, 7.714], [6.685, 10.448, 12.896], [0.401, 8.523, 13.173], [5.104, 2.772, 8.816], [5.531, 10.324, 11.862], [5.697, 9.625, 5.637], [1.774, 3.389, 8.17], [0.824, 5.953, 11.121], [5.662, 4.224, 6.702], [7.648, 3.624, 12.914], [3.788, 7.325, 8.47], [3.626, 10.38, 9.078], [4.008, 4.596, 23.049], [7.508, 9.849, 23.068], [5.758, 1.932, 21.953], [7.508, 0.817, 21.675], [2.278, 10.035, 19.548], [5.664, 7.475, 19.853], [5.76, 8.554, 23.437], [4.009, 3.343, 21.464], [7.512, 8.598, 21.482], [9.393, 7.487, 19.832], [8.97, 0.994, 15.735], [5.756, 5.744, 23.482], [5.755, 0.498, 23.489], [5.848, 0.082, 15.941], [5.743, 2.182, 19.775], [2.552, 10.312, 13.933], [3.962, 8.829, 19.388], [5.82, 6.261, 18.214], [7.522, 7.517, 18.139], [4.008, 0.816, 21.667], [9.165, 6.203, 18.275], [0.494, 3.636, 19.412], [4.008, 9.85, 23.064], [0.508, 0.817, 21.668], [0.508, 4.598, 23.055], [7.458, 3.568, 19.331], [4.01, 8.596, 21.481], [5.796, 0.905, 17.961], [7.506, 4.596, 23.053], [3.94, 10.107, 17.659], [2.258, 0.5, 23.485], [9.291, 10.024, 19.552], [5.713, 10.008, 19.466], [2.244, 7.488, 19.761], [2.26, 7.186, 21.962], [9.254, 3.304, 23.428], [9.324, 2.201, 19.667], [0.622, 2.435, 17.644], [4.034, 3.532, 19.341], [0.534, 8.922, 19.329], [9.261, 8.557, 23.438], [7.526, 8.964, 19.444], [2.326, 4.701, 19.479], [4.04, 2.182, 17.787], [7.509, 6.072, 21.669], [9.257, 1.935, 21.957], [4.07, 7.537, 17.789], [9.26, 7.187, 21.963], [2.26, 5.745, 23.482], [0.515, 10.416, 17.754], [9.195, 4.713, 19.708], [0.545, 7.637, 17.681], [2.227, 2.174, 19.719], [2.259, 3.305, 23.42], [0.503, 3.344, 21.471], [9.259, 0.5, 23.489], [2.258, 1.933, 21.951], [7.508, 3.344, 21.468], [7.432, 2.228, 17.812], [9.258, 5.745, 23.483], [0.51, 6.069, 21.668], [7.57, 10.223, 17.786], [0.508, 8.595, 21.481], [9.147, 0.934, 18.001], [0.508, 9.851, 23.064], [5.759, 7.187, 21.961], [5.757, 3.302, 23.422], [2.306, 0.945, 18.031], [5.701, 4.728, 19.606], [7.493, 5.029, 17.86], [4.009, 6.069, 21.664], [2.258, 8.557, 23.435], [4.068, 0.059, 12.448], [5.972, 5.564, 12.192], [4.13, 4.966, 17.622], [7.717, 8.482, 14.849], [2.344, 1.085, 15.477], [3.602, 8.943, 14.783], [0.42, 7.275, 15.624], [0.399, 5.116, 17.958], [2.6, 9.556, 10.645], [6.065, 6.993, 16.184], [2.241, 6.208, 18.1], [7.444, 10.398, 14.806], [1.237, 4.02, 15.932], [4.35, 4.498, 15.671], [0.31, 1.341, 15.16], [4.795, 8.798, 16.199], [9.015, 6.612, 16.154], [1.873, 5.893, 15.876]]}, "run_times": ["melt and quench of 2 cells with the learned potential PET-MAD, 64 runs (162 atoms): 2,800 to 8,957 s each on 4 vCPUs (AMD EPYC, Intel Xeon).", "r²SCAN relaxation, 122 runs (162 atoms): 133 to 1,452 s each on 16 vCPUs (AMD EPYC, Intel Xeon).", "HSE06 single point, 2 runs (162 atoms): 422 to 810 s each on 16 vCPUs (AMD EPYC, Intel Xeon)."]}